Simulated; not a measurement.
{"formula": "SrY2S4", "space_group": "Pnma", "property": "band gap", "method": {"name": "HSE06, without phonons or spin–orbit coupling, but for the values that name the coupling", "program": "dft", "known_error": "In our tests on 150 semiconductors to which it gave 1 to 4 eV, HSE06 missed the measured gap by 0.3 eV on average, and was up to about 1 eV too narrow in ionic ones."}, "structure": {"cell": {"a": 12.039, "b": 3.992, "c": 14.347}, "sites": [["Sr", "4c", 0.2419, 0.25, 0.162], ["Y", "4c", 0.0666, 0.25, 0.3894], ["Y", "4c", 0.0817, 0.25, 0.8994], ["S", "4c", 0.0866, 0.25, 0.578], ["S", "4c", 0.2933, 0.25, 0.8257], ["S", "4c", 0.3707, 0.25, 0.5275], ["S", "4c", 0.4763, 0.25, 0.2842]], "relaxed_in": "r²SCAN", "starting_structure": "a calculated one from the Materials Project"}, "values": {"band_gap_eV": 2.76, "gap_type": "direct", "valence_top_at": "Γ", "conduction_bottom_at": "Γ", "least_direct_gap_eV": 2.76, "band_gap_with_spin_orbit_eV": 2.76}, "measured": ["Measured: band gap 3.1 eV (orthorhombic)."], "ground_state": {"method": "r²SCAN", "program": "dft", "energy_above_hull_meV_per_atom": 0, "band_gap_eV": 2.23, "magnetic_order": "none"}, "notes_on_the_results": {"notes": ["Spin–orbit coupling doesn't change the gap in r²SCAN on this structure, and so is taken not to change HSE06's."]}, "run_times": {"this_property": ["HSE06 single point (28 atoms, 12 k-points): 21 s on 32 vCPUs (AMD EPYC).", "r²SCAN+SOC single point with band energies (28 atoms, 12 k-points, with a search for the band edges over many further k-points): 49 s on 16 vCPUs (AMD EPYC).", "Together these used 24 vCPU-minutes.", "Of these, the runs added for a study of the band edges with spin–orbit coupling (methods run: r²SCAN+SOC) used 13 vCPU-minutes.", "A calculation may also rest on runs that weren't added for it."]}}